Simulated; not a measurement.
{"formula": "Bi2Te3", "space_group": "C2/m", "property": "quasiparticle band gap", "method": {"name": "G₀W₀ from r²SCAN, without phonons or spin–orbit coupling", "program": "dft", "known_error": "In our tests on nine simple compounds of Tl, Pb or Bi, G₀W₀ from r²SCAN was 0.7 eV too wide on average without spin–orbit coupling."}, "notes": ["Spin–orbit coupling on Bi and Te can narrow the gap by tenths of an eV or more where their p or d states form a band edge, above all a degenerate one.", "The DFT code gives the quasiparticle levels, and our own scripts extrapolate them in plane waves and k-points and interpolate them onto a denser mesh of k-points.", "Coordinates of k are in the reciprocal axes of the conventional cell."], "values": {"band_gap_eV": 0.55, "gap_type": "indirect", "valence_top_at": "near k = (0, 0.2, 0.5)", "conduction_bottom_at": "Γ", "least_direct_gap_eV": 0.69, "least_direct_gap_at": "near k = (0.04, 0, 0.15)", "numerical_error_eV": 0.06, "quasiparticle_weight_at_valence_top": 0.73, "quasiparticle_weight_at_conduction_bottom": 0.77, "gap_between_the_same_states_in_r²SCAN_eV": 0.37, "gap_between_the_same_states_with_bare_exchange_eV": 4.5, "band_gap_with_spin_orbit_eV": null}, "measured": ["Measured on Bi2Te3 (phase not stated): band gap 0.15 eV (approximate value).", "Measured on Bi2Te3 (R-3m): band gap 0.15 eV (0 K).", "Measured on Bi2Te3 (Sb2Te3 type): band gap 0.13 eV (single crystal, 290 K, indirect, nearly intrinsic crystal, optical transmission).", "Measured on Bi2Te3 (R-3m): smallest direct gap 0.18 eV."], "structure": {"cell": {"a": 15.743, "b": 4.322, "c": 10.221, "beta": 94.42}, "sites": [["Bi", "4i", 0.0225, 0, 0.2891], ["Bi", "4i", 0.2319, 0, 0.6937], ["Te", "4i", 0.1737, 0, 0.1364], ["Te", "4i", 0.3641, 0, 0.5049], ["Te", "4i", 0.4288, 0, 0.1387]], "relaxed_in": "r²SCAN+rVV10", "starting_structure": "a calculated one from the Materials Cloud three-dimensional crystals database, as copied in the data set Massive Atomic Diversity"}, "ground_state": {"method": "r²SCAN+rVV10", "program": "dft", "energy_above_hull_meV_per_atom": 66, "band_gap_eV": 0.34, "band_gap_with_spin_orbit_eV": 0.0, "magnetic_order": "none"}, "notes_on_the_results": {"notes": ["G₀W₀ starts from r²SCAN without rVV10, whose gap on this structure is 0.36 eV.", "On 24 k-points, with the screening and the empty bands cut off at 100 eV, G₀W₀'s gap is an unconverged 0.47 eV. Extrapolating the mesh, from 10 and 24 points, changes that by +0.04 eV. Extrapolating the basis, by runs with harder PAW files and cutoffs of up to 260 eV on a coarser mesh, and by a remainder that is fitted to higher cutoffs in small cells, changes it by +0.04 eV. An edge lies between the mesh's points, where the correction is interpolated. The numerical error is about ±0.06 eV, mostly from the basis.", "The gap with spin–orbit coupling isn't given as a value. The coupling leaves r²SCAN with little or no gap. Adding its shifts all the same would leave 0.21 eV, which may be far out.", "The remaining notes are on the crystal's structure and ground state.", "The crystal lies 66 meV per atom above another structure of this formula, a measured one (COD 9012064) in space group R-3m."]}, "run_times": {"this_property": ["G₀W₀@r²SCAN quasiparticle energies with their ground state, 3 runs (10 atoms): from 18 s (3 k-points, 865 bands, 100 eV screening cutoff) to 71 s (10 k-points, 865 bands, 100 eV screening cutoff) on 4 vCPUs (AMD EPYC), summing to 2.0 min.", "G₀W₀@r²SCAN quasiparticle energies with their ground state, 2 runs (10 atoms): 32 s (3 k-points, 1,763 bands, 165 eV screening cutoff) and 42 s (24 k-points, 865 bands, 100 eV screening cutoff) on 16 vCPUs (AMD EPYC).", "G₀W₀@r²SCAN quasiparticle energies with their ground state (10 atoms, 3 k-points, 3,395 bands, 260 eV screening cutoff): 1.9 min on 60 vCPUs (Intel Xeon).", "r²SCAN+rVV10 single point with band energies, 2 runs (10 atoms, 81 k-points): 15 s (bands at 8 k-points) and 16 s (bands at 5 k-points) on 4 vCPUs (AMD EPYC).", "r²SCAN single point, 2 runs (10 atoms): 9 s (36 k-points) and 16 s (120 k-points) on 4 vCPUs (AMD EPYC).", "r²SCAN single point with band energies, 3 runs (10 atoms, 81 k-points): from 9 s (bands at 47 k-points) to 14 s (bands at 132 k-points) on 16 vCPUs, summing to 35 s.", "r²SCAN single point with band energies, 2 runs (10 atoms, 81 k-points): 14 s (bands at 4 k-points) and 16 s (bands at 20 k-points) on 4 vCPUs (AMD EPYC).", "r²SCAN+SOC single point with band energies (10 atoms, 60 k-points, with a search for the band edges over many further k-points): 80 s on 16 vCPUs (AMD EPYC).", "Together these used 3.0 vCPU-hours."]}}